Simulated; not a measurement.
{"formula": "CuIn5S8", "space_group": "F-43m", "property": "Pockels effect", "method": {"name": "r²SCAN perturbation theory for χ⁽²⁾, the Raman tensors, the Born charges and the vibrations at Γ, in a clamped cell at 0 K and at low optical frequency", "program": "The DFT code, with our own scripts for combining those by Veithen, Gonze and Ghosez's formula", "known_error": "The error of these figures isn't known, since our tests against measurement counted no such run."}, "notes": ["Copper's filled 3d levels lie too high in r²SCAN, which often makes the gap far too narrow, so the electrons' response may be several times too large.", "A direction in square brackets is a lattice vector's.", "The remaining notes are on the crystal's structure and ground state.", "r²SCAN puts Cu's and Ag's filled d levels too high, so such a compound's gap is typically 0.6 to 1.1 eV too narrow, and can close."], "caution": "Some of these results are doubtful; see the notes after them.", "structure": {"cell": {"a": 10.729}, "sites": [["Cu", "4a", 0, 0, 0], ["In", "4c", 0.25, 0.25, 0.25], ["In", "16e", 0.6313, 0.6313, 0.6313], ["S", "16e", 0.3839, 0.3839, 0.3839], ["S", "16e", 0.8732, 0.8732, 0.8732]], "relaxed_in": "r²SCAN", "starting_structure": "a calculated one from the Materials Project"}, "values": {"largest_r_pm_per_V": null, "largest_n3r_pm_per_V": null, "largest_n3r_over_the_permittivity_along_the_field_pm_per_V": null}, "ground_state": {"method": "r²SCAN", "program": "dft", "energy_above_hull_meV_per_atom": 0, "magnetic_order": "none"}, "notes_on_the_results": {"notes": ["This run failed a check, so its figures are only in these notes, as calculated, and aren't given as values. In r²SCAN the least direct gap is only 0.48 eV, under our limit of 0.7 eV, below which a response of third order depends strongly on the gap, and may not be converged.", "The electrons' response keeps r²SCAN's own gap, which is about 0.4 eV on its k-mesh, though a mesh can miss the band edges. The cell is clamped, as above its acoustic resonances, so the part that a piezoelectric strain adds is left out.", "r in pm/V, with its electrons' and its ions' parts in brackets, and x, y and z along a, b and c: r₄₁ = −0.29 (−0.69, +0.40), and symmetry gives the rest.", "The largest coefficient for any polarisation of the light and direction of the field is 0.34 pm/V, for light polarised along [111] and a field along [111]. The clamped permittivity along that field is 13.2.", "Of that coefficient, taken as positive, the electrons give +0.80 pm/V and the ions −0.47. The ions' largest parts come from the vibrations at 295 cm⁻¹ (−0.66 pm/V, with its kinetic energy 86% on S and 14% on In), 212 cm⁻¹ (+0.48 pm/V, with 70% on S and 30% on In) and 96 cm⁻¹ (−0.25 pm/V, with 56% on Cu and 35% on In).", "The electrons' refractive index n at low frequency is 2.737. A field E changes the refractive index n by −n³rE/2.", "The product n³r reaches 6.92 pm/V, for about the same light and field as r.", "The ratio of n³r to the clamped permittivity along the field reaches 0.52 pm/V, for about the same light and field as r.", "The remaining notes are on the crystal's structure and ground state.", "Learned potentials relaxed some other structures of this formula and put them higher, and DFT didn't calculate them, so one may still be lower."]}, "run_times": {"this_property": ["r²SCAN DFPT Raman tensors and χ⁽²⁾ with their ground state (14 atoms, 3×3×3 k-mesh, 6×6×6 k-mesh for the density and further k-points of its own for the field's response): 7.3 min on 16 vCPUs (Intel Xeon).", "r²SCAN DFPT Γ-point phonons, permittivity and Born charges with their ground state (14 atoms, 5×5×5 k-mesh, further k-points of its own for the field's response): 69 s on 16 vCPUs (AMD EPYC).", "Together these used 2.3 vCPU-hours."]}}